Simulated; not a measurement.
{"formula": "Cr5SiB2", "space_group": "I4/mcm", "property": "electric field gradients and quadrupole couplings", "method": {"name": "r²SCAN", "program": "dft", "known_error": "In our tests on 74 crystals, none a known magnet or with a U, 83 quadrupole couplings lay typically 10% from the measured ones, but small ones can be far off, and in four salts with nearly degenerate d orbitals Fe's Mössbauer splittings were mostly 1.6 to 3 times too large."}, "notes": ["The gradients are for atoms at rest. Vzz is the tensor's principal value of largest size. A coupling is the size of eQVzz/h, for the isotope's tabulated quadrupole moment Q (Stone, IAEA, INDC(NDS)-0833, 2021). A site's number counts its element's sites in the structure's order.", "The gradients are those of the magnetic state, whose order, uneven filling of the orbitals or slight distortion can give a site a gradient or an asymmetry that the structure's symmetry forbids. Where it makes a site's atoms differ, the largest is given. An NQR line leaves out the hyperfine field of that order, which would split it.", "The remaining notes are on the crystal's structure and ground state.", "r²SCAN puts the magnetic metals Cr, Fe and Co too low in energy beside many of their compounds, so one that has been made can seem unstable, most of all where that element is among its competing phases.", "r²SCAN can give a metal moments that are too large, or that the real one lacks, and can choose the wrong order."], "caution": "Some of these results are doubtful; see the notes after them.", "structure": {"cell": {"a": 5.675, "c": 10.379}, "sites": [["Cr", "4c", 0, 0, 0], ["Cr", "16l", 0.1695, 0.6695, 0.1358], ["Si", "4a", 0, 0, 0.25], ["B", "8h", 0.3821, 0.8821, 0]], "relaxed_in": "r²SCAN", "starting_structure": "a calculated one from the Materials Project"}, "values": {"sites": {"Cr1": {"Vzz_1e21_V_per_m2": 1.98, "asymmetry": 0.0, "isotope": "53Cr", "quadrupole_coupling_size_MHz": 7.17, "highest_NQR_line_MHz": 3.59}, "Cr2": {"Vzz_1e21_V_per_m2": 1.89, "asymmetry": 0.14, "isotope": "53Cr", "quadrupole_coupling_size_MHz": 6.86, "highest_NQR_line_MHz": 3.44}, "Si": {"Vzz_1e21_V_per_m2": 1.31, "asymmetry": 0.0}, "B": {"Vzz_1e21_V_per_m2": 0.44, "asymmetry": 0.31, "Vzz_axis": "at right angles to c (towards a neighbouring B)", "isotope": "11B", "quadrupole_coupling_size_MHz": 0.435, "highest_NQR_line_MHz": 0.221}}}, "ground_state": {"method": "r²SCAN", "program": "dft", "energy_above_hull_meV_per_atom": 27, "magnetic_order": "antiferromagnetic"}, "notes_on_the_results": {"notes": ["By Löwdin's projections, B's p orbital along the axis of Vzz holds 0.84 electrons, and the two across it 0.95 each on average. These counts move charge from anions to cations, so they compare only between sites with like neighbours, and to about 0.03 electron. In our tests an imbalance of under 0.2 electron followed the gradient poorly.", "At Cr1, Cr2 and Si, a coarser mesh of k-points may change the gradient by up to a quarter, or by 0.04 × 10²¹ V/m² where it is small."]}, "run_times": {"this_property": ["r²SCAN single point with electric field gradients, 2 runs (32 atoms, spin-polarised): 74 s (294 k-points) and 74 s (150 k-points) on 16 vCPUs (AMD EPYC).", "r²SCAN single point (32 atoms, 294 k-points, spin-polarised): 82 s on 16 vCPUs (AMD EPYC).", "Together these used 61 vCPU-minutes."]}}